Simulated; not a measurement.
{"formula": "YGaO3", "space_group": "P6_3cm", "property": "pair of antisites", "of": {"defect": "Ga and Y on each other's sites", "charge": 0}, "method": {"name": "r²SCAN supercell, relaxed in a fixed cell", "program": "dft", "known_error": "It wasn't checked against measurement; in seven tests a larger cell changed it by up to 0.34 eV, and may change it by more where the two atoms aren't neighbours or leave their sites."}, "notes": ["Two nearby atoms of unlike elements, from among Ga and Y, were exchanged in a supercell of 90 atoms that repeats every 10.5 Å, and all atoms were relaxed in the fixed cell.", "Only the neutral defect was calculated, though in a crystal with a gap a charged one may cost less.", "An element's sites are numbered in the order in which the structure lists them.", "The remaining notes are on the crystal's structure and ground state.", "A real form can lie above another if it is made at high pressure or temperature. DFT can also misrank two forms, as r²SCAN puts rutile above anatase, and hcp Co above bcc.", "The gap in r²SCAN is typically 20 to 30% too narrow, by our tests."], "caution": "The crystal's structure or ground state is in some doubt; see the notes after the results.", "values": {"energy_to_exchange_two_nearby_atoms_eV": 1.63}, "structure": {"cell": {"a": 6.052, "c": 11.622}, "sites": [["Y", "2a", 0, 0, 0], ["Y", "4b", "1/3", "2/3", 0.0409], ["Ga", "6c", 0.3343, 0, 0.2743], ["O", "2a", 0, 0, 0.2957], ["O", "4b", "1/3", "2/3", 0.2566], ["O", "6c", 0.3071, 0, 0.1124], ["O", "6c", 0.3591, 0, 0.4353]], "relaxed_in": "r²SCAN", "starting_structure": "a calculated one from the Materials Project"}, "ground_state": {"method": "r²SCAN", "program": "dft", "energy_above_hull_meV_per_atom": 38, "magnetic_order": "none"}, "notes_on_the_results": {"notes": ["The cheapest pair is Ga–Y2 (3.38 Å), whose exchange takes 1.63 eV.", "The mean distance to the atoms that were nearest to each site goes from 1.97 to 2.17 Å with Y on Ga's site (5 O) and from 2.31 to 2.22 Å with Ga on Y2's site (7 O, which end at 1.99 to 3.22 Å). The distances that shorten by 0.4 Å or more, to under 3.6 Å, are 1 O–Y from 3.30 to 2.79 Å and 3 O–O from 3.64 to 3.14 Å.", "The crystal's gap in r²SCAN is 3.68 eV, and the swap leaves no level deep in it, and no free electrons or holes. Its filled levels lie up to about 0.2 eV above the valence band.", "A learned potential (PET-OMat) gave DFT its first guesses, and found no other low minimum by pushing the atoms around this pair, leaving aside any in which it goes back. Also relaxed: Ga–Y2 (3.70 Å), at the same energy; Ga–Y1 (3.31 Å), 0.31 eV higher; Ga–Y1 (3.78 Å), 0.42 eV higher.", "The remaining notes are on the crystal's structure and ground state.", "Another structure of this formula, one built by analogy in space group Pnma, lies 7 meV per atom below the crystal."]}, "run_times": {"this_property": ["The learned potential PET-OMat, relaxations of a supercell with an antisite pair (90 atoms, 4 defect positions): 44 s on 16 vCPUs (Intel Xeon).", "r²SCAN relaxation in a fixed cell, 5 runs (90 atoms, 2×2×2 k-mesh): from 26 s (4 steps) to 54 s (5 steps) on 16 vCPUs (AMD EPYC), summing to 3.2 min.", "r²SCAN single point, 10 runs (90 atoms): from 36 s (2×2×2 k-mesh, spin-polarised) to 91 s (3×3×3 k-mesh) on 16 vCPUs (AMD EPYC), summing to 8.9 min.", "r²SCAN single point, 2 runs (30 atoms): 14 s (24 k-points) and 28 s (81 k-points) on 4 vCPUs (AMD EPYC).", "Together these used 3.5 vCPU-hours.", "Its runs, timed or not, include those on the perfect crystal."]}}